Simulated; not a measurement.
{"material": "amorphous C₆₅H₂₂Si₁₃ at 2.106 g/cm³", "family": "covalent amorphous films", "design": {"base": "C", "second": "Si", "second_percent": 13, "third": "H", "third_percent": 22, "fourth": null, "fourth_percent": 0, "packing": 78}, "nominal_atomic_percent": {"C": 65.0, "H": 22.0, "Si": 13.0}, "method": "One cell of this glass, which learned potentials quenched from the melt and DFT then relaxed. One cell's values scatter about the glass's. Springs hindered gas molecules from forming while it was hot, and where there is Si they also hinder any O from bonding to C or H. The density is an input. So fast a quench leaves far more dangling bonds than a real film has, and the composition may really crystallise or unmix. VASP then calculated the cells in r²SCAN+rVV10 at one k-point, without spin. A cell counts as relaxed if no force is over 0.15 eV/Å. A learned potential proposes how the ions follow a strain or a field, and directions in which it slides are pinned. That can leave one cell's modulus a fifth too high. The moduli are Voigt's averages, an upper bound. Neighbours are counted within 0.4 Å of the sum of their covalent radii but not across four-membered rings, and their means are over the atoms other than hydrogen. The mean bond length averages each kind of bond's median, and leaves out bonds to hydrogen. The formation energy is from the elements' crystals and molecules, whose runs had their own cutoff and k-meshes, with no correction. The electrons' responses are plain r²SCAN's. The spectrum is of independent electrons on a finer mesh, with the empty bands raised by HSE06's shift. The index is at 633 nm, from ε∞ in a finite field, with that spectrum's dispersion. A defect's absorption can pull a cell's index below √ε∞.", "check_against_measurements": {"summary": "Against measurements on deposited films, at their measured densities, this method's mean error, and its root-mean-square error in a change, were: Young's modulus 15% high and 31% (9 cases, and 4 with no value); index 31% high and 76% (10 cases, and 7 with no value); dielectric constant κ 4% low and 23% (13 cases, and 1 with no value). Over amorphous materials of all sorts, they were 1% high and 2% for 50 bond lengths, and 1% high and 13% for 53 coordination numbers. The index did no better than predicting no change. No formation energy or thermal conductivity was compared.", "properties": {"Young's modulus": {"bar": "missed, with an error in a change of 31%, against a bar of 22% and 143% for predicting no change", "least_change_taken_as_resolved": "37%"}, "dielectric constant κ": {"bar": "missed, with an error in a change of 23%, against a bar of 15% and 40% for predicting no change", "least_change_taken_as_resolved": "27%"}, "mean bond length": {"bar": "missed, with an error in a change of 2.7% among films, against a bar of 2% and 22% for predicting no change", "least_change_taken_as_resolved": "4%"}, "mean coordination number": {"bar": "missed, with an error in a change of 13% (15% among films), against a bar of 10% and 69% for predicting no change", "least_change_taken_as_resolved": "17%"}}, "failed": {"refractive index": "an error in a change of 76%, against a bar of 3.5% and 18% for predicting no change"}}, "atoms_in_the_cell": {"C": 77, "H": 26, "Si": 15}, "density_g_per_cm3": 2.106, "youngs_modulus_gpa": 158.747, "mean_coordination": 3.326, "mean_bond_length_angstrom": 1.609, "formation_energy_ev_per_atom": 0.324, "pressure_gpa": 2.718, "bulk_modulus_gpa": 116.865, "shear_modulus_gpa": 62.322, "hse06_gap_between_levels_at_gamma_ev": 0.32, "failures": ["It gave no response to a field. The electrons didn't reach self-consistency."], "structure_from_the_learned_potential": {"cubic_cell_side_angstrom": 10.266, "positions_angstrom": {"C": [[0.355, 0.44, 1.862], [0.028, 4.499, 7.43], [7.986, 5.571, 9.782], [3.832, 8.824, 1.517], [6.408, 10.082, 3.235], [1.32, 2.562, 6.391], [6.336, 4.55, 4.968], [7.975, 7.398, 6.09], [8.928, 7.71, 7.069], [8.656, 5.776, 1.804], [4.203, 0.745, 0.098], [9.797, 4.931, 1.525], [0.937, 1.296, 5.975], [0.846, 6.509, 8.738], [4.48, 6.005, 8.82], [9.459, 8.897, 3.054], [4.64, 4.533, 6.853], [9.011, 4.637, 9.527], [9.99, 4.404, 0.229], [4.041, 5.627, 1.816], [3.703, 8.126, 0.281], [4.788, 2.613, 5.288], [9.833, 0.987, 5.583], [10.119, 8.345, 6.721], [7.632, 6.319, 8.555], [1.506, 9.277, 5.302], [9.44, 8.376, 4.44], [4.601, 8.46, 2.642], [1.882, 0.251, 5.778], [6.584, 9.264, 9.617], [9.186, 4.226, 8.156], [6.765, 6.738, 6.366], [8.62, 4.844, 3.994], [8.839, 0.915, 6.53], [1.833, 4.546, 2.437], [7.262, 0.19, 8.962], [2.441, 5.179, 7.7], [7.941, 6.28, 0.688], [4.906, 1.883, 10.204], [8.224, 5.92, 3.132], [2.598, 8.266, 5.135], [0.608, 4.244, 4.948], [3.218, 4.197, 7.016], [5.269, 5.442, 7.782], [1.19, 8.723, 0.336], [10.057, 4.523, 3.888], [6.588, 6.111, 7.594], [0.267, 1.746, 1.432], [8.736, 7.149, 8.333], [4.398, 3.214, 0.331], [3.317, 0.589, 5.945], [6.557, 1.35, 2.937], [0.134, 8.719, 5.431], [3.89, 0.659, 3.136], [0.818, 3.521, 10.133], [10.172, 8.282, 10.087], [3.111, 6.065, 8.586], [1.358, 9.848, 1.179], [2.321, 7.976, 10.062], [0.253, 3.641, 6.237], [9.407, 0.955, 4.079], [8.307, 7.659, 4.77], [7.42, 7.086, 3.683], [1.009, 2.288, 0.378], [2.566, 5.404, 1.683], [5.302, 3.857, 5.731], [2.722, 2.941, 6.514], [7.664, 4.171, 4.78], [9.905, 0.009, 3.01], [7.487, 0.845, 6.093], [1.03, 5.408, 7.862], [2.117, 6.931, 9.191], [4.917, 9.705, 3.506], [2.384, 7.218, 4.039], [3.651, 2.031, 5.939], [9.973, 7.264, 9.178], [0.407, 4.658, 2.592]], "H": [[4.632, 3.931, 9.805], [7.975, 3.265, 5.291], [9.588, 3.102, 6.11], [9.208, 2.014, 9.009], [1.757, 1.668, 10.16], [3.052, 0.666, 3.833], [0.595, 8.55, 7.473], [6.433, 4.327, 1.836], [8.373, 3.692, 7.677], [1.856, 7.669, 3.191], [7.536, 2.417, 0.403], [1.669, 4.324, 4.77], [2.368, 3.899, 3.127], [9.616, 1.971, 3.726], [2.656, 7.69, 6.073], [3.313, 3.2, 0.439], [6.756, 2.874, 8.501], [9.982, 8.256, 2.338], [9.315, 8.883, 0.1], [7.095, 1.667, 2.05], [5.553, 8.017, 2.272], [10.215, 10.187, 8.732], [2.003, 6.083, 1.06], [1.764, 6.407, 4.413], [9.801, 2.394, 1.894], [1.427, 3.798, 9.289]], "Si": [[5.969, 6.345, 4.697], [7.493, 8.677, 2.592], [6.364, 0.372, 7.317], [9.029, 0.695, 8.387], [7.553, 0.823, 4.336], [4.976, 2.171, 3.45], [4.294, 9.853, 7.366], [6.671, 1.883, 9.596], [6.902, 7.838, 0.507], [3.1, 0.196, 1.498], [4.064, 6.769, 3.371], [4.202, 9.292, 5.201], [4.842, 6.653, 0.275], [4.761, 9.424, 9.619], [4.999, 3.993, 1.936]]}}, "structure_relaxed_by_dft": {"cubic_cell_side_angstrom": 10.266, "positions_angstrom": {"C": [[0.307, 0.446, 1.818], [0.017, 4.498, 7.438], [7.983, 5.57, 9.792], [3.835, 8.842, 1.537], [6.419, 10.09, 3.236], [1.319, 2.579, 6.383], [6.364, 4.553, 5.015], [7.979, 7.403, 6.102], [8.939, 7.716, 7.077], [8.685, 5.794, 1.808], [4.151, 0.754, 0.049], [9.818, 4.958, 1.52], [0.932, 1.311, 5.947], [0.842, 6.53, 8.743], [4.478, 6.006, 8.841], [9.441, 8.884, 3.03], [4.643, 4.541, 6.869], [9.003, 4.615, 9.541], [9.99, 4.411, 0.226], [4.085, 5.605, 1.837], [3.684, 8.081, 0.342], [4.808, 2.617, 5.319], [9.828, 0.996, 5.583], [10.145, 8.331, 6.707], [7.637, 6.328, 8.571], [1.506, 9.293, 5.263], [9.442, 8.366, 4.426], [4.622, 8.489, 2.656], [1.877, 0.273, 5.731], [6.56, 9.22, 9.655], [9.19, 4.179, 8.166], [6.762, 6.749, 6.383], [8.631, 4.87, 4.003], [8.832, 0.913, 6.53], [1.854, 4.514, 2.437], [7.245, 0.157, 8.974], [2.438, 5.206, 7.682], [7.928, 6.276, 0.699], [4.877, 1.885, 10.152], [8.242, 5.94, 3.141], [2.608, 8.274, 5.113], [0.622, 4.261, 4.946], [3.213, 4.213, 7.01], [5.275, 5.432, 7.812], [1.196, 8.729, 0.349], [10.06, 4.522, 3.875], [6.587, 6.121, 7.611], [0.179, 1.74, 1.352], [8.737, 7.17, 8.348], [4.412, 3.211, 0.329], [3.308, 0.614, 5.92], [6.581, 1.365, 2.922], [0.143, 8.708, 5.413], [3.903, 0.691, 3.127], [0.858, 3.549, 10.138], [10.171, 8.291, 10.115], [3.109, 6.084, 8.581], [1.36, 9.852, 1.206], [2.317, 7.982, 10.077], [0.253, 3.652, 6.243], [9.426, 0.949, 4.066], [8.308, 7.662, 4.782], [7.418, 7.093, 3.693], [0.968, 2.276, 0.306], [2.593, 5.4, 1.725], [5.314, 3.855, 5.769], [2.721, 2.953, 6.529], [7.673, 4.175, 4.812], [9.89, 0.002, 2.992], [7.462, 0.797, 6.104], [1.02, 5.428, 7.862], [2.117, 6.946, 9.19], [4.925, 9.726, 3.518], [2.382, 7.209, 4.031], [3.656, 2.042, 5.959], [9.974, 7.282, 9.192], [0.419, 4.654, 2.588]], "H": [[4.672, 3.953, 9.829], [8.002, 3.25, 5.28], [9.596, 3.098, 6.107], [9.206, 1.996, 9.03], [1.736, 1.658, 10.116], [3.055, 0.72, 3.814], [0.625, 8.546, 7.457], [6.474, 4.303, 1.863], [8.435, 3.546, 7.709], [1.846, 7.637, 3.17], [7.478, 2.475, 0.357], [1.687, 4.316, 4.754], [2.37, 3.78, 3.06], [9.639, 1.964, 3.702], [2.647, 7.706, 6.062], [3.322, 3.226, 0.437], [6.736, 2.806, 8.389], [9.956, 8.247, 2.302], [9.314, 8.893, 0.142], [7.077, 1.694, 2.011], [5.578, 8.048, 2.259], [10.203, 10.153, 8.721], [2.031, 6.152, 1.179], [1.775, 6.391, 4.416], [9.704, 2.389, 1.807], [1.58, 3.909, 9.416]], "Si": [[5.976, 6.349, 4.72], [7.481, 8.675, 2.587], [6.35, 0.238, 7.311], [9.01, 0.68, 8.392], [7.55, 0.808, 4.329], [5.004, 2.181, 3.477], [4.197, 9.84, 7.403], [6.645, 1.878, 9.549], [6.876, 7.815, 0.53], [3.104, 0.227, 1.486], [4.067, 6.783, 3.368], [4.198, 9.334, 5.224], [4.827, 6.634, 0.31], [4.75, 9.416, 9.651], [5.033, 3.97, 1.946]]}}, "run_times": ["melt and quenches on learned NEPs in LAMMPS, and an anneal on PET-MAD-S 1.6, 6 runs (117 to 120 atoms): 5,573 to 6,009 s each on 4 vCPUs (AMD EPYC).", "r²SCAN+rVV10 relaxation in VASP, 5 runs (117 to 120 atoms): 386 to 684 s each on 16 vCPUs (AMD EPYC, Intel Xeon).", "a step, with no result, 4 runs: 47 to 3,603 s each on 16 vCPUs (AMD EPYC, Intel Xeon).", "r²SCAN+rVV10 elastic constants in VASP, 5 runs (117 to 120 atoms): 621 to 948 s each on 16 vCPUs (AMD EPYC, Intel Xeon).", "HSE06 levels in VASP, 4 runs (117 to 120 atoms): 79 to 207 s each on 16 vCPUs (AMD EPYC).", "r²SCAN optical spectrum in VASP, 4 runs (117 to 120 atoms): 260 to 521 s each on 16 vCPUs (AMD EPYC)."]}